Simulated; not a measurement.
{"formula": "Cd4TeSe3", "space_group": "P-43m", "property": "point defect", "of": {"defect": "F on Se's site"}, "method": {"name": "r²SCAN+rVV10 supercell at one k-point, searched from several starting structures in PBEsol, corrected for its size, and set against HSE06's band edges, with the energies of the states that are stable or nearly so from a larger supercell of 96 atoms", "program": "VASP 6.6.1, with our DFT code for the band edges and the permittivity, and pydefect 0.10.1 for the correction", "known_error": "Twenty donors' levels were 0.15 eV from measured ones on average, but the seven deeper than 0.1 eV were 0.4 off and the worst 1.4; formation energies were 0.5 eV off for Schottky and Frenkel pairs, nearly all in halides, and a like calculation of neutral oxygen vacancies was 0.8 eV off; those tests had no larger supercell."}, "notes": ["Charges from +1 to −1 were calculated, in a supercell of 48 atoms whose images lie 10.7 Å apart. There, at one mean-value k-point, away from Γ, VASP relaxed eight defect structures with PBEsol, and then, with r²SCAN+rVV10, the best at each charge that the defect held. A relaxation stops, often at its first step in the second functional, once it is predicted to gain under 4 meV more in the first or 8 meV in the second, and that gain is counted. One that runs out of steps may have up to 50 meV left. The size correction (after Kumagai and Oba) uses a static permittivity of 10.2.", "F₂ is taken as no richer than at 1000 K and 1 bar, and all else is at 0 K.", "Only the nearest neighbours are listed, so longer bonds may be left out.", "The remaining notes are on the crystal's structure and ground state.", "Without spin–orbit coupling, a narrow gap in r²SCAN+rVV10 of a compound of Sb, Te, Hg or Tl can be too wide as well as too narrow.", "With spin–orbit coupling a gap in r²SCAN+rVV10 is usually too narrow, so it needn't be nearer the real one than the gap without."], "caution": "Some of these results are doubtful; see the notes after them.", "values": {"host_band_gap_eV": 1.4, "stable_charges": [1, -1], "transition_levels": [{"charges": "+1/-1", "above_valence_band_eV": 1.28, "below_conduction_band_eV": 0.12}], "formation_energy_with_fermi_level_at_valence_band_top_eV": {"+1": 0.07, "-1": 2.62}, "formation_energy_with_fermi_level_in_mid_gap_eV": 0.77, "growth_for_these_energies": {"favours_the_defect": "most", "chemical_potentials_from_elements_at_0_K_eV": {"F": -3.79, "Se": -1.45}, "in_equilibrium_with": ["the phases into which the crystal would decompose, in its place", "elemental Cd", "solid CdTe from the Materials Project", "solid CdF₂ from the Materials Project"]}}, "structure": {"cell": {"a": 6.206}, "sites": [["Cd", "4e", 0.2589, 0.2589, 0.2589], ["Te", "1a", 0, 0, 0], ["Se", "3c", 0, 0.5, 0.5]], "relaxed_in": "r²SCAN+rVV10", "starting_structure": "an ordered model of a disordered alloy, made by putting other elements into a structure from the Materials Project or the Crystallography Open Database and relaxing it with the learned potential PET-OMat"}, "ground_state": {"method": "r²SCAN+rVV10", "program": "our DFT code", "energy_above_hull_meV_per_atom": 11, "magnetic_order": "none"}, "notes_on_the_results": {"notes": ["Aligned by the mean electrostatic potential, HSE06's valence-band top lies 0.25 eV below r²SCAN+rVV10's, and its conduction-band bottom 0.23 eV above r²SCAN+rVV10's, whose gap is 0.92 eV with the supercell's settings. These values leave out spin–orbit coupling, which narrows the ground state's gap by 0.16 eV. Unless it is said below, a deep level stays put while those edges move, so its depth changes by that edge's shift.", "With r²SCAN+rVV10, VASP also relaxed the states that are stable or nearly so in a larger supercell, of 96 atoms whose images lie 15.2 Å apart, and corrected them likewise. That changed their energies by +0.03 eV at +1, 0.00 eV at 0 and −0.03 eV at −1. The results include those changes, while the structures and any other state's energy are the first cell's. Counting from the valence-band top, the first cell alone gave (+1/−1) at 1.30 eV.", "The level (+1/−1) takes more than one electron at once (negative U), and there the charge 0 lies 0.11 eV higher by a hydrogen-like estimate.", "At a charge of +1, it has 2 Cd at 2.19 Å, where Se had 4 Cd at 2.66 Å, and lies 0.8 Å off the site. At a charge of −1, it has 2 Cd at 2.20 Å, where Se had 4 Cd at 2.66 Å, and lies 1.3 Å off the site, and 2 Cd atoms have moved 0.7 to 0.8 Å towards the defect's site.", "These energies put the crystal 11 meV per atom above its competing phases of other formulas, which is within the functional's error, so it is taken as level with them, which narrows the chemical potentials' range or fixes them.", "Another form of this crystal is 3 meV per atom lower, so this one may be unstable to a distortion that this supercell can't hold."]}, "run_times": {"this_property": ["Our DFT code, r²SCAN single point, 2 runs (8 atoms): 8 s (54 k-points) and 12 s (256 k-points) on 4 vCPUs (AMD EPYC).", "Our DFT code, r²SCAN single point with band energies, 3 runs (8 atoms, 5×5×5 k-mesh): from 9 s (bands at 2 k-points) to 17 s (bands at 36 k-points) on 4 vCPUs (AMD EPYC), summing to 36 s.", "Our DFT code, HSE06 single point with band energies (8 atoms, 54 k-points, bands at 1 k-point): 26 s on 16 vCPUs (AMD EPYC).", "Our DFT code, r²SCAN DFPT Γ-point phonons, permittivity and Born charges with their ground state (8 atoms, 5×5×5 k-mesh, 7×7×7 k-mesh for the density and further k-points of its own for the field's response): 76 s on 16 vCPUs (AMD EPYC).", "pydefect, finite-size charge corrections, 9 runs: 2 to 3 s each on 4 vCPUs, summing to 20 s.", "Its runs, timed or not, include those on the perfect crystal, and any on an element, but not those behind its hull of competing phases."]}}